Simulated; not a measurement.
{"formula": "Zr4AlC2S", "space_group": "P-6m2", "property": "Bader charges", "method": {"name": "r²SCAN, with Bader's analysis of the density", "program": "our DFT code", "known_error": "In our tests on over 100 crystals, our DFT code's and VASP's mean charges of an element differed by 0.01 e in the median, and by about 0.3 e at most, in perchlorates, where our DFT code's match a calculation with all the electrons."}, "notes": ["Sites are numbered by element in the order of the structure's list, and are given only where an element's atoms differ by 0.05 e or more.", "A Bader charge is not an oxidation state: in a salt it's usually smaller, and in an alloy it also counts how the atoms share the space.", "Our own script averages the atoms' charges, and gives any maximum of the density on a bond between two like atoms of a non-metal or metalloid to those atoms.", "Electrons between the atoms, as in an electride, count as an atom's unless the density has a maximum there."], "values": {"mean_charges_e": {"Zr": 1.69, "Al": -0.95, "C": -2.21, "S": -1.4}, "charges_of_unlike_sites_e": {"Zr1": 1.82, "Zr2": 1.56}, "mean_basin_volumes_Å3": {"Zr": 13.6, "Al": 26.4, "C": 14.9, "S": 21.0}}, "structure": {"cell": {"a": 3.376, "c": 13.346}, "sites": [["Zr", "2g", 0, 0, 0.3623], ["Zr", "2h", "1/3", "2/3", 0.1757], ["Al", "1a", 0, 0, 0], ["C", "2i", "2/3", "1/3", 0.2694], ["S", "1d", "1/3", "2/3", 0.5]], "relaxed_in": "r²SCAN", "starting_structure": "a calculated one from the Open Quantum Materials Database"}, "ground_state": {"method": "r²SCAN", "program": "our DFT code", "energy_above_hull_meV_per_atom": 22, "magnetic_order": "none"}, "run_times": {"this_property": ["Our DFT code, r²SCAN single point with Bader charges (8 atoms, 900 k-points): 22 s on 4 vCPUs (AMD EPYC)."]}}